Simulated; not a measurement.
{"guest": "H", "face": "NiAl(100)", "about": "H in place of Al, from the face inwards. That bears on whether it gathers at the face of a growing film of NiAl, or is buried in it. The face was cut from the crystal with a = 2.88 Å, with Al outermost.", "method": "Plane-wave PAW DFT in VASP 6.6.1, with its usual datasets at 450 eV. rev-vdW-DF2 made the structures, from the proposals of the learned potential PET-MAD. RPBE, BEEF-vdW and r²SCAN+rVV10 are single points on those, with all lengths scaled to each one's own lattice. The face is an ideal one, in a small cell with no other defect, and energies are electronic unless they say otherwise. The slab is Al40Ni32, 11.5 Å thick with its lowest 24 atoms held, in a cell of 0.66 nm² by 25 Å. Its k-mesh is 3×3 for structures and 4×4 shifted for energies, which are extrapolated from a Gaussian smearing of 0.2 eV, and have a dipole correction. The slab's runs have no spin, and each state was tested for a magnet from one start in rev-vdW-DF2. Against rev-vdW-DF2's, lengths are +1.3% in RPBE, +0.7% in BEEF-vdW, -0.7% in r²SCAN+rVV10. The guest is counted from ½ H2, in the gas, and the atom that it replaces from solid Al, which needn't be in equilibrium with this compound.", "search": "One Al atom was replaced in each of 3 of its planes. At each site, PET-MAD relaxed 32 starts up to 1.5 Å off the site, and DFT the lowest one or two that stayed within 2.4 Å of it and left the other atoms on theirs. Any structure in which whole planes of the film had slid was set aside, even if lower, since these values are for the unfaulted film. The guest may be lower between the atoms, on top of the face, or where a neighbour has filled the site, none of which is sought here, and nor is any barrier.", "known_errors": ["Our check against measurements, mostly quoted ones, had only lone atoms in pure metals, with no halogen and only two on a lattice site. It added the interstitials' zero-point energies. For the deepest H's energy against the enthalpy of solution in the bulk, in 14 cases (H), rev-vdW-DF2 was off by a mean 0.11 eV (24% of their mean size), and by 21% in the changes between them, which met our mark. The first figure is 42% in RPBE, 52% in BEEF-vdW and 23% in r²SCAN+rVV10. For the face's state against the deepest, beside the enthalpy of segregation, in 15 cases (C, S, Si and H), rev-vdW-DF2 was off by a mean 0.29 eV (23% of their mean size), and by 56% in the changes between them, which missed our mark. The first figure is 25% in RPBE, 25% in BEEF-vdW and 30% in r²SCAN+rVV10. Those on a lattice site were off by 0.70 eV (50%) and 0.75 eV (79%), against measurements that we had marked beforehand as weak.", "In random samples, the differences between a case's states and tops moved by a mean 0.01 eV (1% of their mean size) and at most 0.10 eV, in 174 cases, with two more k-points each way in rev-vdW-DF2. Lone atoms' formation energies then moved by a mean 0.01 eV (1% of their mean size) and at most 0.14 eV, in 171 cases. The Bader charges' grid wasn't tested.", "Our DFT code, a second code with its own datasets, differed on the energies between states and tops by a mean 0.02 eV (1% of their mean size) and at most 0.14 eV, in 122 cases, and in r²SCAN+rVV10 by a mean 0.02 eV (1% of their mean size) and at most 0.15 eV, in 122 cases. It didn't repeat the formation energies.", "On lattice sites, a larger slab moved those differences in rev-vdW-DF2 by a mean 0.11 eV (13% of their mean size) and at most 0.53 eV, in 18 cases, and the formation energies by a mean 0.09 eV (5% of their mean size) and at most 0.59 eV, in 20 cases.", "Between the atoms, a larger slab moved those differences in rev-vdW-DF2 by a mean 0.08 eV (4% of their mean size) and at most 0.37 eV, in 9 cases, and the formation energies by a mean 0.05 eV (4% of their mean size) and at most 0.20 eV, in 9 cases.", "With three times the starts, on the same potential, 1 of 119 states and 1 of 15 tops were new or over 0.05 eV lower."], "sites": [{"site_under_the_outermost_atoms_Å": 0.0, "the_guest_lies": "at the side of the vacancy, whose own cost these energies include", "formation_energy_eV": {"rev-vdW-DF2": 0.78, "RPBE": 0.84, "BEEF-vdW": 0.89, "r²SCAN+rVV10": 0.83, "range": "0.11 eV, 13% of their mean size", "signs": "agree"}, "energy_over_that_at_5.7_Å_eV": {"rev-vdW-DF2": -1.82, "RPBE": -1.79, "BEEF-vdW": -1.9, "r²SCAN+rVV10": -2.01, "range": "0.22 eV, 12% of their mean size", "signs": "agree"}, "in_rev-vdW-DF2": {"move_off_the_site_Å": 1.18, "height_over_the_clean_face's_outermost_atoms_Å": -0.37, "nearest_neighbours_Å": {"Ni": [1.66, 1.66], "Al": [1.94]}, "bader_charge_e": -0.36, "largest_move_of_a_film_atom_Å": 0.14, "it_and_its_neighbours_Å": "H 0.00 0.00 -0.37; Ni -0.75 1.17 -1.27; Ni 1.17 -0.75 -1.27; Al 1.35 1.35 0.03"}}, {"site_under_the_outermost_atoms_Å": 2.9, "outcome": "No minimum was found with the guest on that site. DFT's starts ended 3 with one of the film's atoms moved by over 1.5 Å."}, {"site_under_the_outermost_atoms_Å": 5.7, "the_guest_lies": "at the side of the vacancy, whose own cost these energies include", "formation_energy_eV": {"rev-vdW-DF2": 2.6, "RPBE": 2.63, "BEEF-vdW": 2.79, "r²SCAN+rVV10": 2.84, "range": "0.24 eV, 9% of their mean size", "signs": "agree"}, "in_rev-vdW-DF2": {"move_off_the_site_Å": 1.14, "height_over_the_clean_face's_outermost_atoms_Å": -5.76, "nearest_neighbours_Å": {"Ni": [1.66, 1.66], "Al": [2.0]}, "bader_charge_e": -0.27, "largest_move_of_a_film_atom_Å": 0.1, "it_and_its_neighbours_Å": "H 0.00 0.00 -5.76; Ni 0.31 0.89 -7.12; Ni 0.31 0.89 -4.39; Al -1.76 0.95 -5.75"}}], "doubts": ["Some of these results are doubtful; see the notes after them."], "notes_on_the_results": {"doubts": ["The clean slab may be a magnet, as its test with spin gave no usable energy.", "The state at 0.0 Å isn't the lowest that was found. A structure with the guest over 2.4 Å from the site lies 0.44 eV lower, in rev-vdW-DF2 on the structures' mesh, and such structures weren't sought for themselves."]}, "run_times": ["rev-vdW-DF2 single points on a crystal at several volumes in VASP, 2 runs (1 to 2 atoms): 364 to 381 s each on 16 vCPUs (AMD EPYC).", "RPBE single points on a crystal at several volumes in VASP, 2 runs (1 to 2 atoms): 19 to 28 s each on 16 vCPUs (AMD EPYC).", "BEEF-vdW single points on a crystal at several volumes in VASP, 2 runs (1 to 2 atoms): 347 to 385 s each on 16 vCPUs (AMD EPYC).", "r²SCAN+rVV10 single points on a crystal at several volumes in VASP, 2 runs (1 to 2 atoms): 86 to 100 s each on 16 vCPUs (AMD EPYC).", "a search with the learned potential PET-MAD, 4 runs (72 atoms): 48 to 55 s each on 16 vCPUs (AMD EPYC, Intel Xeon).", "rev-vdW-DF2 relaxation of a slab in VASP, with the learned potential PET-MAD choosing the steps, 10 runs (72 atoms): 341 to 3,034 s each on 16 vCPUs (AMD EPYC, Intel Xeon).", "rev-vdW-DF2 single point on a slab in VASP, with Bader's charges by critic2, 4 runs (72 atoms): 387 to 751 s each on 16 vCPUs (Intel Xeon).", "RPBE, BEEF-vdW and r²SCAN+rVV10 single points on a slab in VASP, 3 runs (72 atoms): 2,121 to 2,553 s each on 16 vCPUs (AMD EPYC, Intel Xeon).", "rev-vdW-DF2 test for spin in VASP, 3 runs (72 atoms): 5,121 to 7,043 s each on 16 vCPUs (AMD EPYC).", "rev-vdW-DF2 relaxation of a molecule, and its single points in four functionals, in VASP (2 atoms): 132 s on 16 vCPUs (AMD EPYC)."]}